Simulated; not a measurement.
{"formula": "Sc3SbO7", "space_group": "Cmcm", "property": "refractive index and optical absorption", "method": {"name": "r²SCAN by independent particles, moved to HSE06's gap, without excitons, local fields, phonons or spin–orbit coupling", "program": "dft", "known_error": "In our tests on 54 crystals with direct gaps over 1.2 eV, it missed the refractive index measured below the gap by 3% on average, while Abbe numbers were about a quarter too high, and absorption near the edge was often only half the measured."}, "notes": ["If p, d or f levels of Sb form a band edge, spin–orbit coupling mixes them, which can brighten a weak or forbidden transition, though not one that parity forbids, and can shrink the spread between polarisations.", "Coordinates of k are in the reciprocal axes of the conventional cell.", "The remaining notes are on the crystal's structure and ground state.", "The gap in r²SCAN is typically 20 to 30% too narrow, by our tests."], "structure": {"cell": {"a": 7.085, "b": 9.989, "c": 7.111}, "sites": [["Sc", "4a", 0, 0, 0], ["Sc", "8g", 0.2328, 0.2635, 0.25], ["Sb", "4b", 0, 0.5, 0], ["O", "4c", 0, 0.1424, 0.25], ["O", "4c", 0, 0.419, 0.25], ["O", "4c", 0, 0.8712, 0.25], ["O", "16h", 0.2047, 0.3725, 0.5353]], "relaxed_in": "r²SCAN", "starting_structure": "a guess, made by putting other elements into another crystal's structure, and relaxing or resizing it with learned potentials"}, "values": {"refractive_index_at_long_wavelengths": 2.0, "electronic_permittivity": 4.01, "refractive_index_at_589_nm": 2.04, "refractive_index_at_589_nm_by_polarisation": {"along a": 2.04, "along b": 2.05, "along c": 2.03}, "birefringence_at_long_wavelengths": 0.015, "birefringence_at_589_nm": 0.016, "abbe_number": 39, "onset_of_direct_absorption_at_1_per_μm_eV": 5.66, "onset_above_band_gap_eV": 0.52, "onset_of_direct_absorption_at_10_per_μm_eV": 5.96, "direct_absorption_at_589_nm_per_μm": 0, "efficiency_of_an_ideal_solar_cell_0.5_μm_thick_by_direct_absorption_percent": 0.0}, "ground_state": {"method": "r²SCAN", "program": "dft", "energy_above_hull_meV_per_atom": 59, "magnetic_order": "none"}, "notes_on_the_results": {"notes": ["Every transition is moved up by 1.30 eV, which makes the least direct gap 5.25 eV, as in HSE06. The band gap in HSE06 is 5.15 eV, and without phonons nothing is absorbed between the two.", "The transition across r²SCAN's least direct gap, at the zone-boundary point k = (0, 1, 0), is forbidden or nearly so: its Kane energy 2|p|²/m is under 0.01 eV. The first transition at that point whose mean Kane energy is 1 eV or more lies 1.01 eV higher.", "Direct absorption that is under 1 per μm, but can still matter in a thick piece, begins at the least direct gap of 5.25 eV.", "Some polarisation reaches 1 per μm at 5.64 eV, and at 5.79 eV all of them do, a spread of 0.15 eV. By axis, it is first reached at 5.64 eV along a, 5.79 eV along b and 5.66 eV along c.", "Up to 12 eV, the mean ε₂, smoothed by 0.1 eV, has peaks of 6.2 at 8.1 eV and 6.6 at 9.4 eV.", "The onsets share the error of HSE06's gap. In our tests on crystals other than halides to which it gave 4 to 6 eV, HSE06 missed 14 measured band gaps by 0.4 eV on average, nearly always too narrow, and 28 edges of absorption by as much, either way."]}, "run_times": {"this_property": ["HSE06 single point with band energies (22 atoms, 3×3×3 k-mesh, bands at 7 k-points): 17 s on 16 vCPUs (AMD EPYC).", "r²SCAN single point with independent-particle optics (22 atoms, 60 k-points, 30-point k-mesh for the optics, 179 bands, k·p interpolation between the k-points): 2.3 min on 4 vCPUs (AMD EPYC).", "r²SCAN single point with independent-particle optics (22 atoms, 60 k-points, 1 k-point for the optics, 66 empty bands): 18 s on 4 vCPUs (AMD EPYC).", "Together these used 15 vCPU-minutes."]}}